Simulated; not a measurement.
{"film": "Ni2Si", "face": "δ-Ni₂Si(100)", "precursor": "Ni(CO)4", "co_reactants": ["Si2Cl6", "H2"], "about": "A calculated cycle of thermal atomic layer deposition (ALD), in growth on one face of the film itself, so it says nothing of nucleation on another material. Its values are calculated, and use a measurement only where they say so. The precursor and the process may never have been tried, and volatility wasn't calculated. * marks an adsorbed species, (g) a gas and (s) a solid. Formulas show which atoms are joined, and no multiple bonds.", "caveat": "In rev-vdW-DF2's tests of this slab with Cl, CO and an adatom, a finer k-mesh than the energies' moved an energy of adsorption by up to 0.007 eV (0.5%), a wider cell (where the site was the same) by 0.009 eV (0.7%), and more held layers by 0.07 eV (5.0%), where the percentages are of those energies' mean size. The film is taken to be this form of the crystal, though it may grow in another, or be amorphous.", "series": ["Thermal ALD on δ-Ni₂Si(100) with Si2Cl6 and then H2, in which the metal's precursor changes", "Thermal ALD on δ-Ni₂Si(100) from Ni(CO)4, in which the co-reactant changes", "Thermal ALD from Ni(CO)4 and Si2Cl6 and then H2, in which the film or its face changes"], "conditions": "Ni(CO)4 at 10 Pa for 2 s, then Si2Cl6 at 100 Pa for 10 s, then H2 at 100 Pa for 10 s, each followed by 5 s in vacuum.", "method": {"slab": "The slab was cut from the crystal at rev-vdW-DF2's lattice (a = 5.016, b = 3.715, c = 7.040 Å), and is 6.9 Å thick, with its lowest 44% of atoms held and Ni outermost. In rev-vdW-DF2 it had the lowest surface energy, by only 1 to 3%, of 57 endings of 9 low-index faces that aren't polar, each in its smallest cell, at chemical potentials midway between those of the film's equilibria with its two neighbouring solids.", "dft": "Plane-wave PAW DFT in our DFT code. Each adsorbed fragment and each step was calculated alone on a slab about 11 to 14 Å wide. Learned potentials proposed poses and paths, and rev-vdW-DF2 gave the structures and the adsorbates' harmonic vibrations. r²SCAN+rVV10, optB88-vdW and RPBE are single points on those. optB88-vdW is close kin to rev-vdW-DF2, so their agreement shows little. RPBE has no dispersion, and can leave a molecule unbound on those structures, which acts as a false barrier to its landing, so its kinetics means little for bulky precursors.", "network": "The steps were listed by rule: the loss of each ligand, the scissions of small fragments, chosen transfers of H and of ligands, and the ways to volatile products. A step outside that list may be faster. A metal complex or silane that any of our cycles doses is taken only in the pose in which it lands, even where a step makes it on the face. Some have a form that is lower by 0.2 to about 2 eV, so such a step can be far too slow. No step here joins C* to C2*, which can matter. ", "rates": "Harmonic transition-state theory, on the adsorbates' own modes less a saddle's lowest, with those under 50 cm⁻¹ raised to that, and ideal gases with their full entropy. There's no tunnelling, and equivalent paths count once. Diffusion and a molecule's landing in its adsorbed state are assumed to have no barrier. An atom joins or leaves a solid, with no barrier, as a bare adatom. On a flat face a lone one usually lies well above the solid, so the last ligand may leave more easily at a real step or island. A metal atom can also do so with one of the face's O, as at a kink, and in a further run with one halogen. Either can give etching, which may or may not be real. Where DFT's layers of a compound film's own elements, or of Al or Zn, gather into islands, atoms also pass straight between those and the solids, which can speed etching as well as growth, though a step's values are a lone adatom's. Other atoms first have to leave theirs.", "simulation": "Our own mean-field rate equations, with 15 sites a nm² and nothing fitted to measurements, ran from the clean face for up to 100 cycles. Residues can go on building up for thousands, so even a growth that isn't marked as still changing may later fall, or stop. By-products never return, one with a metal, Si or B but no C or H leaves no faster than its vapour pressure in that functional allows (where it isn't also a reactant, and the calculated solids and 100 Pa of O2 can make it up; RPBE's is often many powers of ten above the others', and can give false etching), and the face keeps its structure. In a cycle, residues stay on top and block the face, and a solid that their chemical potentials favour is only noted. The precursor was also run by itself, on the steps that all its cycles on this face share, and once more with its metal's carbides, nitrides, oxides and phosphides free to grow and one atomic layer of the film within reach. Any carbon of its own can also become graphite, with no barrier, in a third such run, and in no other. In those three its own O, and its N except on a nitride, are crowded as its other fragments are. No other solid has a surface of its own, so the model can miss the growth of an oxide that ends a real window. The cycles ended sooner only where they repeated exactly, or were very slow to integrate. Any others are marked as still changing if their deposit varied by over 5% plus 0.005 atoms a nm² in the last 30, unless they swing. A swing's mean can depend on the time steps. The metal and each calculated compound of the film's two elements can grow, with no barrier to nucleation or to mixing, though a bare metal atom reaches a compound only through its pure solid, and one atomic layer of the earlier film can react in each cycle, or in the whole of a reactant's run by itself. Many windows rest on that depth. Si or B that nothing takes up stays adsorbed, so its dose limits itself by assumption. Bare foreign adatoms that are under 1e-20 a site name no solid, unless the face also holds islands of them, or bare carbon chains.", "crowding": "A fragment's binding weakens as in DFT's layers of it, or of one with the same two or more atoms other than H, and steeply beyond the densest, which a small cell can make too sharp for a large ligand. Any other, and NH3, is raised by the layer's spreading pressure times its van der Waals footprint, and if it's volatile by at most its binding. Any attraction in DFT's layers is left out, unless single atoms gather into islands. A gas with a calculated vapour pressure counts as volatile above 1e-4 Pa, a sharp switch that can itself start or stop the growth. Only this cycle's own layers lend their curves, so another cycle on this face may crowd the same fragment differently. A molecule that may lie on top of the layer takes almost no room, so one that evaporates slowly can pile up past a layer. A metal complex's saddle is raised as its reactants are, and any other by the mean of its two sides. There are no hydrogen bonds between unlike species, so NH3 and H2O are hindered too much. In 5678 of our rev-vdW-DF2 calculations of a fragment or a saddle in a layer of another, made after this rule was chosen, the mean rise was 0.52 eV, and 0.80 eV by this rule, whose mean error was 0.50 eV (77% of the rises' mean size). 40% of those layers were of O, CO, Cl or F, and 75% on pure metals. A full layer can jam, since a step's products need their whole size in it, which can give a false lack of growth. Growth can be very sensitive to those sizes: making one residue 7% smaller cut one cycle's a hundredfold, and giving fragments that differ only in H their own sizes, in place of one, moved some onsets by over 200 K, in several functionals alike. The model also assumes that H crowds only H, that bare metal atoms crowd only each other, that a co-reactant's own O, N, halogen, Si, B, Al or Zn species crowd only each other (but for O beside a halide or oxide precursor), and that all the rest crowd each other. In DFT's layers those groups do crowd each other. The assumption stands in for a real layer's defects and for reactions on top of it, so the groups' amounts can add up to more than a real face holds. One further run has a single group."}, "checks_against_measurements": ["This model missed our pass mark against published processes (70% of each outcome right, and temperatures within 50 K, better than guessing their median and 75% in order). So did an earlier version, whose cases guided its changes. It ran at its own doses, on flat faces, and is fitted to no case, but wasn't built blind to any. Growth counted, self-limited or not, at any temperature that the paper tried, unless one foreign solid stayed favoured. The figures are rev-vdW-DF2's. Its new cases are too few for a pass. Of 6 processes that grew the metal, it grew it in 3, but all of those are just old cases with one more dose. In 6 that grew an oxide or a nitride, it grew no metal, but nothing else either. For 7 precursors, its temperatures of decomposition were a mean 219 K from the published ones (42% of the absolute temperature; +162 K with its sign), or 120 K (23%; +40 K) if their carbon can become graphite, against 85 K for guessing their median. Many of the published ones are only upper bounds, and one is disputed. On the old cases, which are no test of the changes, it grew the metal in 19 of the 24 that did (RPBE in 4, and rev-vdW-DF2 in 2 if every adsorbate crowds every other), and wrongly in 3 of the 11 that didn't. It was off by 78 K (16%; +58 K) in 18 lowest reported temperatures of growth, against 47 K for guessing, and by 267 K (50%; +255 K) in 8 of decomposition, or 126 K (24%; +37 K) with graphite, against 86 K. Temperatures outside 50 to 650 °C count as those ends, and without graphite 9 of the 15 precursors didn't decompose below 650 °C. Most of the processes that grew the metal burn the ligands of Ru, Rh or Ir, and none confirms the model's growth from a chloride, or of a silicide or an aluminide.", "Against the tabulated enthalpies of 26 whole reactions of 12 precursors (halides, carbonyls and RuO₄), for each molecule of precursor, the mean absolute error was 1.57 eV (47% of the mean size) in rev-vdW-DF2, 1.59 (47%) in r²SCAN+rVV10, 1.94 (57%) in optB88-vdW and 1.76 (52%) in RPBE. Every one was too far uphill in every method, so the methods' spread doesn't show this error. VASP repeated three of them in all but RPBE, and was a further 0.05 to 0.36 eV uphill (2% to 13% of the error). In rev-vdW-DF2, 93 differences between them of over 0.3 eV (5.1 on average) were 15% off, and 95% had the right sign. So rev-vdW-DF2 missed our pass mark (0.5 eV and 15%). For 3 that burn two precursors' ligands, the mean absolute error was 5.53 eV (8.9% of the mean size) in rev-vdW-DF2, 4.46 (7.1%) in r²SCAN+rVV10, 5.67 (9.1%) in optB88-vdW and 4.88 (7.8%) in RPBE. So rev-vdW-DF2 missed our pass mark (the same).", "Against 15 barriers of small molecules on Ru, Rh, Ir and NiAl, derived from measurements (three are those of functionals that match molecular beams, one of them RPBE), the mean absolute error was 0.41 eV (46% of the mean size) in rev-vdW-DF2, 0.50 (55%) in r²SCAN+rVV10, 0.35 (39%) in optB88-vdW and 0.16 (18%) in RPBE. On average rev-vdW-DF2 put the 7 from the gas 0.56 eV (77%) too low, the 5 splittings on the surface 0.29 eV (31%) too low and the 3 recombinations 0.28 eV (22%) too high. In rev-vdW-DF2, 29 differences between them of over 0.2 eV (0.87 on average) were 58% off, and 86% had the right sign. So rev-vdW-DF2 missed our pass mark (0.2 eV and 25%, with differences under 50% off and 85% right in sign). RPBE met it. Trends between faces are barely tested. No measured case had a halogen, a precursor or a large ligand, or was on Mo or a silicide.", "Against 9 binding energies of H, O and small molecules on Ru, Rh and Ir, derived from measurements, the mean absolute error was 0.33 eV (29% of the mean size) in rev-vdW-DF2, 0.49 (43%) in r²SCAN+rVV10, 0.33 (29%) in optB88-vdW and 0.29 (25%) in RPBE. In rev-vdW-DF2, all of them were too strong. RPBE's error is mostly that of NH₃ and two alkanes, which it binds too weakly or not at all. In rev-vdW-DF2, 7 differences between them of over 0.2 eV (0.61 on average) were 25% off, and 100% had the right sign. So rev-vdW-DF2 missed our pass mark (0.2 eV and 25%, with differences under 50% off and 85% right in sign). Trends between faces are barely tested. No measured case had a halogen, a precursor or a large ligand, or was on Mo or a compound."], "this_network": {"fragments": 59, "steps": {"with a saddle": 84, "with no saddle on their lowest proposed path": 1, "with an estimated top": 1, "dropped, since a fragment of theirs falls apart by itself": 1}, "layers": 16}, "how_steps_are_given": "Each functional's list is the reaction energy and the barrier (electronic, in eV), and log10 of the rate constant per second at 200, 300 and 400 °C. All are for the bare face, and count from reactants that lie apart, so crowding changes them. A rate is the constant times each reactant's coverage, and a landing's is for one site at its dose's pressure. The bonds and the prefactor are rev-vdW-DF2's, and the prefactor goes with the electronic barrier at 300 °C. The lists of fastest steps rank only scissions, chosen transfers and desorption, and not additions or most other reverse steps, which may be faster.", "cycle": {"simulation": "rev-vdW-DF2's at 50 °C", "outcome": "unlimited growth, off the film's composition, with solid SiO2 favoured", "its last cycle's balance for each Ni atom, to two figures, without traces but with side reactions, which an endless supply of gas can make huge": "Ni(CO)4(g) → Ni(s) + 4 CO(g)", "route": "One closed route along that cycle's net flows, for one unit of Ni. Others run beside it, so its net reaction needn't be the balance. On balance this route takes up no Si2Cl6 and H2.", "net": {"reaction": "Ni(CO)4(g) → Ni(s) + 4 CO(g)", "electronic energy, and free energy at 200, 300 and 400 °C with each gas at 1 bar, in eV": {"rev-vdW-DF2": [2.85, 0.69, 0.28, -0.12], "r²SCAN+rVV10": [2.96, 0.81, 0.4, 0.0], "optB88-vdW": [2.76, 0.6, 0.19, -0.21], "RPBE": [2.65, 0.5, 0.09, -0.31]}, "agreement": "The functionals agree on the sign at 300 °C, where they differ by up to 0.31 eV, or 129% of its mean size.", "by_other_methods": {"about": "Enthalpy at 298 K, partly from measurement. The gases and the solid's free atoms are in each method, in Gaussians, with rev-vdW-DF2's vibrations. The atoms condense by their elements' measured enthalpies of sublimation (CRC Handbook, 2000), and a compound forms from its elements in rev-vdW-DF2. It has no spin–orbit coupling, whose lowering of a heavy atom would put deposition further downhill. No rate or simulation uses it. Against the tabulated enthalpies of 12 reductions of gaseous halides and oxides by H₂, the mean absolute error was 0.46 eV (20% of the mean size) in ωB97M-V, 0.55 (23%) in ωB97M(2) and 0.35 (15%) in CCSD(T). So ωB97M-V missed our pass mark (0.5 eV and 15%). On the 26 reactions by which the slabs' methods were checked, the mean absolute error was 0.72 eV (21% of the mean size) in ωB97M-V, 0.85 (25%) in ωB97M(2) and 0.32 (9.4%) in CCSD(T). On the 3 that burn ligands, the mean absolute error was 1.68 eV (2.7% of the mean size) in ωB97M-V, 1.68 (2.7%) in ωB97M(2) and 0.32 (2.1%) in CCSD(T) (on the 1 that gave a value). No scored case had Rh or Ir. The double hybrid ωB97M(2) can break down on Ni and Co complexes: it gives 4.0 eV for Ni(CO)4 → Ni + 4 CO, over twice CCSD(T)'s 1.9. No scored case had Co.", "enthalpy_at_25_°C_eV": {"CCSD(T)": 1.86, "ωB97M-V": 0.74, "ωB97M(2)": 4.01}}}, "doses": [{"dose": "Ni(CO)4", "sum": "Ni(CO)4(g) → Ni(s) + 4 CO(g)", "steps": [{"step": "Ni(CO)4(g) → Ni(CO)4*", "rev-vdW-DF2": [-2.02, 0.0, 3.8, 3.7, 3.7], "r²SCAN+rVV10": [-2.21, 0.0, 3.8, 3.7, 3.7], "optB88-vdW": [-2.09, 0.0, 3.8, 3.7, 3.7], "RPBE": [-0.99, 0.0, 3.8, 3.7, 3.7]}, {"step": "Ni(CO)4* → Ni(CO)3* + CO*, with no saddle by assumption", "note": "Many starts of Ni(CO)4* fell apart as they relaxed on the learned potential PET-MAD, so the simulation lets it split and rejoin with no saddle, beside any path that has one. DFT didn't test that.", "reaction_energy_eV": {"rev-vdW-DF2": -1.9, "r²SCAN+rVV10": -2.14, "optB88-vdW": -1.71, "RPBE": -1.65}}, {"step": "Ni(CO)3* → Ni(CO)2* + CO*", "rev-vdW-DF2": [-0.22, 0.37, 9.1, 9.8, 10.3], "r²SCAN+rVV10": [-0.23, 0.46, 8.2, 9.1, 9.7], "optB88-vdW": [-0.18, 0.33, 9.6, 10.2, 10.7], "RPBE": [-0.34, 0.28, 10.2, 10.7, 11.1], "bonds_at_the_saddle": "Ni–C 3.56 Å", "log10_prefactor": 13.1}, {"step": "Ni(CO)2* → Ni(CO)* + CO*", "rev-vdW-DF2": [-0.34, 0.15, 11.5, 11.8, 12.0], "r²SCAN+rVV10": [-0.34, 0.14, 11.5, 11.8, 12.0], "optB88-vdW": [-0.42, 0.08, 12.2, 12.4, 12.5], "RPBE": [-0.48, 0.09, 12.1, 12.3, 12.4], "bonds_at_the_saddle": "Ni–C 2.24 Å", "log10_prefactor": 13.1}, {"step": "Ni(CO)* → Ni* + CO*", "rev-vdW-DF2": [0.04, 0.47, 7.5, 8.4, 9.0], "r²SCAN+rVV10": [0.05, 0.45, 7.8, 8.7, 9.2], "optB88-vdW": [0.04, 0.52, 7.0, 8.0, 8.7], "RPBE": [0.02, 0.52, 7.1, 8.1, 8.7], "bonds_at_the_saddle": "Ni–C 2.55 Å", "log10_prefactor": 12.6}, {"step": "CO* → CO(g)", "times": "4", "rev-vdW-DF2": [1.84, 1.84, -3.3, 0.0, 2.2], "r²SCAN+rVV10": [2.01, 2.01, -5.1, -1.6, 0.9], "optB88-vdW": [1.78, 1.78, -2.7, 0.4, 2.6], "RPBE": [1.5, 1.5, 0.3, 2.9, 4.7], "log10_prefactor": 16.1}, {"step": "Ni* → Ni(s)", "reaction_energy_eV": {"rev-vdW-DF2": -0.06, "r²SCAN+rVV10": -0.2, "optB88-vdW": -0.02, "RPBE": 0.08}}]}]}, "competing_reactions": {"fastest_steps_of_each_reactant_and_ligand": {"Ni(CO)4*": [{"step": "Ni(CO)4* → Ni(CO)3* + CO*", "note": "Its lowest proposed path had no saddle. Any further barrier is the height of a pose on that path over the lowest one.", "rev-vdW-DF2": [-1.9, 0.08, 11.2, 11.3, 11.4], "r²SCAN+rVV10": [-2.14, 0.0, 12.8, 12.6, 12.5], "optB88-vdW": [-1.71, 0.21, 9.9, 10.2, 10.5], "RPBE": [-1.65, 0.41, 7.7, 8.4, 8.9], "log10_prefactor": 12.0}, {"step": "Ni(CO)4* → Ni(CO)4(g)", "rev-vdW-DF2": [2.02, 2.02, -4.0, -0.4, 2.1], "r²SCAN+rVV10": [2.21, 2.21, -6.0, -2.0, 0.7], "optB88-vdW": [2.09, 2.09, -4.6, -0.9, 1.7], "RPBE": [0.99, 0.99, 7.1, 8.7, 9.9], "log10_prefactor": 17.4}], "Si2Cl6*": [{"step": "Si2Cl6* → 2 SiCl3*", "note": "Its top isn't a converged saddle, but is held where a learned potential's was.", "rev-vdW-DF2": [-2.08, 0.31, 9.7, 10.3, 10.7], "r²SCAN+rVV10": [-2.19, 0.42, 8.5, 9.3, 9.8], "optB88-vdW": [-1.97, 0.37, 9.1, 9.8, 10.2], "RPBE": [-1.87, 0.57, 7.0, 8.0, 8.7], "log10_prefactor": 13.0}, {"step": "Si2Cl6* → SiCl2SiCl3* + Cl*", "rev-vdW-DF2": [-1.62, 0.27, 9.5, 10.0, 10.3], "r²SCAN+rVV10": [-1.72, 0.32, 8.9, 9.5, 9.9], "optB88-vdW": [-1.48, 0.31, 9.1, 9.6, 10.0], "RPBE": [-1.23, 0.45, 7.6, 8.4, 9.0], "bonds_at_the_saddle": "Cl–Si 2.10 Å", "log10_prefactor": 12.3}, {"step": "Si2Cl6* → Si2Cl6(g)", "rev-vdW-DF2": [1.1, 1.1, 6.4, 8.3, 9.5], "r²SCAN+rVV10": [1.34, 1.34, 3.8, 6.1, 7.7], "optB88-vdW": [1.19, 1.19, 5.5, 7.5, 8.9], "RPBE": [-0.27, 0.0, 13.0, 13.1, 13.1], "log10_prefactor": 17.9}], "H2*": [{"step": "H2* → 2 H*", "rev-vdW-DF2": [0.04, 0.44, 9.3, 10.0, 10.5], "r²SCAN+rVV10": [0.05, 0.41, 9.6, 10.2, 10.7], "optB88-vdW": [0.09, 0.48, 8.9, 9.6, 10.2], "RPBE": [0.01, 0.48, 8.9, 9.7, 10.2], "bonds_at_the_saddle": "H–H 1.59 Å", "log10_prefactor": 13.9}, {"step": "H2* → H2(g)", "rev-vdW-DF2": [0.58, 0.58, 9.0, 9.9, 10.6], "r²SCAN+rVV10": [0.73, 0.73, 7.4, 8.6, 9.5], "optB88-vdW": [0.52, 0.52, 9.7, 10.5, 11.1], "RPBE": [0.37, 0.37, 11.2, 11.7, 12.1], "log10_prefactor": 15.0}], "CO*": [{"step": "CO* → CO(g)", "values": "as above"}, {"step": "CO* → C* + O*", "rev-vdW-DF2": [1.3, 2.29, -12.4, -8.3, -5.4], "r²SCAN+rVV10": [1.13, 2.31, -12.7, -8.5, -5.5], "optB88-vdW": [1.38, 2.23, -11.8, -7.8, -4.9], "RPBE": [1.65, 2.73, -17.1, -12.2, -8.7], "bonds_at_the_saddle": "C–O 1.96 Å", "log10_prefactor": 11.9}]}, "the_precursor_alone": {"about": "One dose and purge of the precursor on the clean face at 400 °C, in rev-vdW-DF2's simulation.", "gases_given_off_less_taken_up_per_nm2": {"CO(g)": 620000, "Ni(CO)4(g)": -160000}, "left_on_each_nm2": {"Ni*": 3.9}, "one_of_its_routes": "Ni(CO)4(g) → Ni(s) + 4 CO(g)", "steps": [{"step": "Ni(CO)4(g) → Ni(CO)4*", "values": "as above"}, {"step": "Ni(CO)4* → Ni(CO)3* + CO*, with no saddle by assumption", "values": "as above"}, {"step": "Ni(CO)3* → Ni(CO)2* + CO*", "values": "as above"}, {"step": "Ni(CO)2* → Ni(CO)* + CO*", "values": "as above"}, {"step": "Ni(CO)* → Ni* + CO*", "values": "as above"}, {"step": "CO* → CO(g)", "times": "4", "values": "as above"}, {"step": "Ni* → Ni(s)", "values": "as above"}]}, "by_thermodynamics": {"about": "Each reactant's most favourable overall reaction by itself or with the film, whatever its rate, among the calculated solids and this network's gases, by rev-vdW-DF2's free energy at 300 °C.", "Ni(CO)4": {"reaction": "74/7 Ni2Si(s) + Ni(CO)4(g) → 5/7 Ni31Si12(s) + 2 SiO2(s) + 4 C(s)", "electronic energy, and free energy at 200, 300 and 400 °C with each gas at 1 bar, in eV": {"rev-vdW-DF2": [-9.59, -7.83, -7.49, -7.15], "r²SCAN+rVV10": [-10.55, -8.79, -8.45, -8.11], "optB88-vdW": [-10.3, -8.54, -8.2, -7.86], "RPBE": [-7.11, -5.35, -5.01, -4.67]}, "agreement": "The functionals agree on the sign at 300 °C, where they differ by up to 3.44 eV, or 47% of its mean size."}, "Si2Cl6": {"reaction": "1/2 Ni2Si(s) + Si2Cl6(g) → NiSi(s) + 3/2 SiCl4(g)", "electronic energy, and free energy at 200, 300 and 400 °C with each gas at 1 bar, in eV": {"rev-vdW-DF2": [-0.29, -0.54, -0.58, -0.63], "r²SCAN+rVV10": [-0.32, -0.58, -0.62, -0.66], "optB88-vdW": [-0.21, -0.47, -0.51, -0.55], "RPBE": [-0.27, -0.53, -0.57, -0.61]}, "agreement": "The functionals agree on the sign at 300 °C, where they differ by up to 0.11 eV, or 19% of its mean size."}, "H2": "none"}, "decomposition_in_the_gas": {"method": "Single points in Gaussian bases in our DFT code, on PBE0-D3(BJ) structures, for the single steps that a search with the learned potential OrbMol-v2 found likeliest. Saddles have transition-state theory's rates, and bonds that break without one a ceiling, from rejoining at every collision. The rates are for 10 Pa of the vapour in 100 Pa of N2, and are forward ones alone, so less is lost where the products rejoin. Surfaces, chains and routes of several steps aren't counted, and can be far faster. Against 5 measured rates of silanes' and aluminium alkyls' eliminations at high pressure, the rates were off by a mean factor of 18.1 in ωB97M-V, 19.8 in PBE0-D3(BJ) and 86.0 in r²SCAN-D4. As free-energy barriers, in ωB97M-V, 8 differences between them of over 0.2 eV (0.68 on average) were 29% off, and 100% had the right sign. So ωB97M-V missed our pass mark (tenfold, with differences under 50% off and 85% right in sign). No transition metal's rate was checked, nor the slowing at low pressure. These rates aren't in the simulation.", "Ni(CO)4": {"fastest_at_400_°C": "Ni(CO)4 → Ni(CO)3 + CO", "doubts": ["Some of these results are doubtful; see the notes after them."], "log10 of a ceiling on the calculated channels' forward rate per second at 200, 300 and 400 °C": {"ωB97M-V": [4.4, 5.4, 6.0], "PBE0-D3(BJ)": [3.4, 4.7, 5.5], "r²SCAN-D4": [1.8, 3.6, 4.7], "ωB97M(2)": [0.3, 2.5, 3.9], "CCSD(T)": [2.6, 4.2, 5.1]}, "notes_on_the_results": {"doubts": ["ωB97M-V's energy of Ni(CO)4 → Ni(CO)3 + CO is 29 kJ/mol below CCSD(T)'s 131 (both electronic), so the main value is unsure."]}}, "Si2Cl6": {"fastest_at_400_°C": "Si2Cl6 → SiCl4 + SiCl2", "log10 of the calculated channels' forward rate per second at 200, 300 and 400 °C": {"ωB97M-V": [-7.2, -3.5, -1.0], "PBE0-D3(BJ)": [-7.7, -3.9, -1.3], "r²SCAN-D4": [-7.7, -4.0, -1.3], "ωB97M(2)": [-8.3, -4.4, -1.7], "CCSD(T)": [-8.8, -4.8, -2.1]}}, "H2": {"fastest_at_400_°C": "H2 → 2 H", "log10 of a ceiling on the calculated channels' forward rate per second at 200, 300 and 400 °C": {"ωB97M-V": [-39.8, -31.6, -25.8], "PBE0-D3(BJ)": [-38.0, -30.1, -24.5], "r²SCAN-D4": [-39.4, -31.3, -25.6], "ωB97M(2)": [-39.8, -31.6, -25.8], "CCSD(T)": [-40.2, -31.9, -26.1]}}}}, "simulated_growth": {"about": "Simulated every 25 °C. Growth is the metal's atoms a nm² in the last cycle, and counts from 0.15. It's unlimited, as in chemical vapour deposition, if it's over 30 or if a dose of the precursor by itself still deposits over a quarter as much after 200 to 1,900 s of it, on the shared steps, which lack any traps or routes that this cycle's add. That deposit may then still be changing, by tenfold or more. What one reactant deposits otherwise is named at about that share, and etching is a net loss of the metal. Such rates assume an endless supply of gas. Self-limited growth needn't be saturated, since the cycle may clear the residues that stop a reactant by itself. A window is where growth is self-limited, the metal's share of the deposit is within 9 at.% of the film's, the precursor doesn't go on depositing with its residues, and no foreign solid is named. One is named only if it's favoured at the end of every dose (in unlimited growth, of the precursor's), among the elements and the incomplete set of compounds, nearly all binary, that were calculated. The face also has to hold over one atom a nm² of each of its foreign elements, even if only in whole ligands, so a solid may be favoured within a window too. Of several, the one that gains most for each of its atoms is named, though another may be more stable. All four functionals put every checked deposition from a halide, a carbonyl or RuO4 too far uphill, by about half of its enthalpy's mean size, so a lack of growth, or etching, may be false even where they agree.", "doubt": "Any metal from the precursor by itself grows at this compound face's rates, though it would soon cover the face, so such growth may be false. The precursor's carbon has no sink in the model's main runs, so any that stays shuts the face, and limits the growth by assumption. A lack of deposition by the precursor alone, or a window's upper end, is therefore no sign that it's stable. In the other limit, if its carbon can also become graphite with no barrier, which may be too easy, the precursor alone first goes on depositing at 50 °C in rev-vdW-DF2. Only bare C atoms and chains become graphite, so any other fragments can jam the face, and delay that by over 100 K.", "rev-vdW-DF2": {"outcomes": {"50 to 125 °C": "unlimited growth, off the film's composition, with solid SiO2 favoured", "150 to 650 °C": "unlimited growth, off the film's composition, with solid C favoured"}, "°C": [100, 150, 200, 250, 300, 350, 400], "Ni in a cycle": [1600, 10000, 51000, 150000, 170000, 160000, 160000], "Si in a cycle": [0.04, 0.49, 0.72, 1.3, 2.0, 2.2, 2.2], "Ni from the precursor alone, with no sink for its carbon": [1600, 10000, 51000, 150000, 170000, 160000, 160000], "Ni from the precursor alone, if its residues can form solids, and its carbon graphite, with no barrier": [1600, 10000, 51000, 150000, 170000, 160000, 160000], "C left in broken ligands by its first dose": [0, 0, 0, 0, 0, 0, 0]}, "r²SCAN+rVV10": {"outcomes": {"50 to 100 °C": "unlimited growth, off the film's composition, with solid SiO2 favoured", "125 to 650 °C": "unlimited growth, off the film's composition, with solid C favoured"}, "°C": [100, 150, 200, 250, 300, 350, 400], "Ni in a cycle": [680, 4600, 22000, 91000, 160000, 160000, 160000], "Si in a cycle": [0.025, 0.38, 0.65, 0.86, 1.5, 2.0, 2.2], "Ni from the precursor alone, with no sink for its carbon": [680, 4600, 22000, 91000, 160000, 160000, 160000], "Ni from the precursor alone, if its residues can form solids, and its carbon graphite, with no barrier": [680, 4600, 22000, 91000, 160000, 160000, 160000], "C left in broken ligands by its first dose": [0, 0, 0, 0, 0, 0, 0]}, "optB88-vdW": {"outcomes": {"50 to 75 °C": "unlimited growth, off the film's composition, with solid SiO2 favoured", "100 to 625 °C": "unlimited growth, off the film's composition, with solid C favoured", "650 °C": "unlimited growth, off the film's composition"}, "°C": [100, 150, 200, 250, 300, 350, 400], "Ni in a cycle": [5700, 35000, 130000, 170000, 170000, 160000, 160000], "Si in a cycle": [0.013, 0.28, 0.84, 1.5, 2.2, 2.4, 2.4], "Ni from the precursor alone, with no sink for its carbon": [5700, 35000, 130000, 170000, 170000, 160000, 160000], "Ni from the precursor alone, if its residues can form solids, and its carbon graphite, with no barrier": [5700, 35000, 130000, 170000, 170000, 160000, 160000], "C left in broken ligands by its first dose": [0, 0, 0, 0, 0, 0, 0]}, "RPBE": {"outcomes": {"50 to 275 °C": "unlimited growth, off the film's composition", "300 to 500 °C": "unlimited growth, off the film's composition, with solid C favoured", "525 to 650 °C": "unlimited growth, off the film's composition"}, "°C": [100, 150, 200, 250, 300, 350, 400], "Ni in a cycle": [59, 320, 1700, 7500, 28000, 84000, 140000], "Si in a cycle": [0, 0, 0, 0, 0, 0, 0], "Ni from the precursor alone, with no sink for its carbon": [59, 320, 1700, 7500, 28000, 84000, 140000], "Ni from the precursor alone, if its residues can form solids, and its carbon graphite, with no barrier": [59, 320, 1700, 7500, 28000, 84000, 140000], "C left in broken ligands by its first dose": [0, 0, 0, 0, 0, 0, 0]}, "rev-vdW-DF2, if every adsorbate crowds every other": {"50 to 150 °C": "unlimited growth, off the film's composition", "175 to 575 °C": "unlimited growth, off the film's composition, with solid C favoured", "600 to 650 °C": "unlimited growth, off the film's composition"}, "rev-vdW-DF2, if a metal atom can join or leave the film with one halogen, as at a kink": {"50 to 125 °C": "unlimited growth, off the film's composition, with solid SiO2 favoured", "150 to 650 °C": "unlimited growth, off the film's composition, with solid C favoured"}}, "one_simulated_cycle": {"about": "Cycle 100 of rev-vdW-DF2's simulation at 50 °C, on each nm². Only the largest amounts are given.", "doses": [{"dose": "Ni(CO)4", "gases_given_off_less_taken_up": {"CO(g)": 730, "Ni(CO)4(g)": -180}, "left_after_its_purge": {"NiCl2*": 3.1, "Ni(CO)3*": 2.8, "Ni*": 2.0, "NiCl*": 0.79, "CO*": 0.75, "Ni(CO)*": 0.19}, "change_in_solids": {"Ni(s)": 180}}, {"dose": "Si2Cl6", "gases_given_off_less_taken_up": {"CO(g)": 0.18}, "left_after_its_purge": {"NiCl2*": 3.1, "Ni(CO)3*": 2.6, "Ni*": 2.0, "CO*": 0.93, "NiCl*": 0.79, "Ni(CO)*": 0.36}, "change_in_solids": {}}, {"dose": "H2", "gases_given_off_less_taken_up": {"CO(g)": 0.1}, "left_after_its_purge": {"NiCl2*": 3.1, "Ni(CO)3*": 2.5, "Ni*": 2.0, "CO*": 1.0, "NiCl*": 0.79, "Ni(CO)*": 0.47}, "change_in_solids": {}}]}, "simulated_window_up_to_400_°C": {"rev-vdW-DF2": "none", "r²SCAN+rVV10": "none", "optB88-vdW": "none", "RPBE": "none", "agreement": "No functional has one.", "rev-vdW-DF2, if every adsorbate crowds every other": "none", "rev-vdW-DF2, if a metal atom can join or leave the film with one halogen, as at a kink": "none"}}